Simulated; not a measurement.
{"formula": "Ba3Te2S", "space_group": "P-3m1", "property": "refractive index and optical absorption", "method": {"name": "r²SCAN+rVV10 by independent particles, moved to HSE06's gap, without excitons, local fields, phonons or spin–orbit coupling", "program": "dft", "known_error": "In our tests on 54 crystals with direct gaps over 1.2 eV, it missed the refractive index measured below the gap by 3% on average, while Abbe numbers were about a quarter too high, and absorption near the edge was often only half the measured."}, "notes": ["If p, d or f levels of Te form a band edge, spin–orbit coupling mixes them, which can shrink the spread between polarisations.", "The onsets share the error of HSE06's gap. In our tests on 150 semiconductors to which it gave 1 to 4 eV, HSE06 missed the measured gap by 0.3 eV on average, and was up to about 1 eV too narrow in ionic ones.", "The remaining notes are on the crystal's structure and ground state.", "The gap in r²SCAN+rVV10 is typically 20 to 30% too narrow, by our tests.", "With spin–orbit coupling a gap in r²SCAN+rVV10 is usually too narrow, so it needn't be nearer the real one than the gap without."], "caution": "Some of these results are doubtful; see the notes after them.", "structure": {"cell": {"a": 4.8, "c": 11.829}, "sites": [["Ba", "1a", 0, 0, 0], ["Ba", "2d", "1/3", "2/3", 0.3535], ["Te", "2d", "1/3", "2/3", 0.8234], ["S", "1b", 0, 0, 0.5]], "relaxed_in": "r²SCAN+rVV10", "starting_structure": "a calculated one from the Open Quantum Materials Database"}, "values": {"refractive_index_at_long_wavelengths": 2.28, "electronic_permittivity": 5.18, "refractive_index_at_589_nm": 2.46, "birefringence_at_long_wavelengths": 0.013, "birefringence_at_589_nm": 0.003, "abbe_number": null, "onset_of_direct_absorption_at_1_per_μm_eV": 2.68, "onset_above_band_gap_eV": 0.38, "onset_of_direct_absorption_at_10_per_μm_eV": 2.96, "direct_absorption_at_589_nm_per_μm": 0, "efficiency_of_an_ideal_solar_cell_0.5_μm_thick_by_direct_absorption_percent": 7.6}, "ground_state": {"method": "r²SCAN+rVV10", "program": "dft", "energy_above_hull_meV_per_atom": 28, "magnetic_order": "none"}, "notes_on_the_results": {"notes": ["Every transition is moved up by 0.47 eV, which makes the least direct gap 2.67 eV, as in HSE06. The band gap in HSE06 is 2.30 eV, and without phonons nothing is absorbed between the two.", "The transition across r²SCAN+rVV10's least direct gap, at M, is allowed: its Kane energy 2|p|²/m is 1.36 eV, as a mean over polarisations (2.0 across c and 0.00 along c).", "Some polarisation reaches 1 per μm at 2.67 eV, and at 2.83 eV all of them do, a spread of 0.16 eV. By axis, it is first reached at 2.67 eV across c and 2.83 eV along c.", "Up to 10 eV, the mean ε₂, smoothed, has peaks of 7.9 at 6.3 eV and 2.1 at 9.7 eV.", "The mean index rises by 0.2173 from 656 to 486 nm, for an Abbe number of 6.7, which doesn't count, since the crystal absorbs at or near those wavelengths.", "Sunlight (AM1.5G) offers 9.0 mA/cm² above the band gap of 2.30 eV, of which a film 500 nm thick on a mirror, with no reflection at its front, absorbs 4.2 by direct transitions. With only the radiative loss of a perfect absorber with that gap, a film's efficiency would be 7.6%. With so indirect a gap a real film also absorbs with a phonon's help, as silicon does, and could be far more efficient.", "Spin–orbit coupling, which is left out, narrows the least direct gap by 0.19 eV, and may move the onsets by as much."]}, "run_times": {"this_property": ["HSE06 single point with band energies (6 atoms, 50 k-points, bands at 2 k-points): 17 s on 16 vCPUs (AMD EPYC).", "r²SCAN+rVV10 single point with independent-particle optics, 2 runs (6 atoms, 72 k-points): 17 s (1 k-point for the optics, 29 empty bands) and 4.6 min (55 empty bands) on 4 vCPUs (AMD EPYC).", "Together these used 24 vCPU-minutes."]}}